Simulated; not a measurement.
{"formula": "SrAu4Sn12", "space_group": "Im-3", "property": "Bader charges", "method": {"name": "r²SCAN, with Bader's analysis of the density", "program": "our DFT code", "known_error": "In our tests on over 100 crystals, our DFT code's and VASP's mean charges of an element differed by 0.01 e in the median, and by about 0.3 e at most, in perchlorates, where our DFT code's match a calculation with all the electrons."}, "notes": ["A Bader charge is not an oxidation state: in a salt it's usually smaller, and in an alloy it also counts how the atoms share the space.", "Our own script averages the atoms' charges, and gives any maximum of the density on a bond between two like atoms of a non-metal or metalloid to those atoms.", "Electrons between the atoms, as in an electride, count as an atom's unless the density has a maximum there.", "The values leave out spin–orbit coupling.", "The remaining notes are on the crystal's structure and ground state.", "r²SCAN puts grey tin, the reference for Sn, about 0.1 eV per atom too far below white tin, the metal (against the real difference in Mehl et al., arXiv:2010.07168). So a metal's formation energy can be about 0.1 eV too high for each Sn atom, as our fit to measured intermetallics also finds, with a wide scatter. That changes its energy above the hull only where elemental Sn is a competing phase."], "values": {"mean_charges_e": {"Sr": 1.43, "Au": -1.04, "Sn": 0.23}, "mean_basin_volumes_Å3": {"Sr": 22.0, "Au": 26.3, "Sn": 26.8}}, "structure": {"cell": {"a": 9.643}, "sites": [["Sr", "2a", 0, 0, 0], ["Au", "8c", 0.25, 0.25, 0.25], ["Sn", "24g", 0, 0.1546, 0.3499]], "relaxed_in": "r²SCAN", "starting_structure": "a calculated one from the Alexandria database"}, "ground_state": {"method": "r²SCAN", "program": "our DFT code", "energy_above_hull_meV_per_atom": 15, "magnetic_order": "none"}, "run_times": {"this_property": ["Our DFT code, r²SCAN single point with Bader charges (17 atoms, 6×6×6 k-mesh): 27 s on 4 vCPUs (AMD EPYC)."]}}